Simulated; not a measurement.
{"property": "capture of carriers at a defect's level", "host": "wurtzite ZnO", "formula": "ZnO", "space_group": "P6_3mc", "defect": "As on a site of O", "symbol": "As_O", "level": "(+5/+4)", "method": "Every value is calculated by DFT, and not measured, in our plane-wave PAW DFT code. Each is under its method's name: the screened hybrid HSE06; DD-r²SCAN, which is r²SCAN with a share of 1/ε∞ = 0.229 of unscreened exact exchange; the middle-range hybrid HISS; or plain r²SCAN, whose gap is too narrow. The cell has 140 sites, on r²SCAN's lattice, with one mean-value k-point and smooth cutoffs centred on 510 eV (HSE06 and HISS) and 540 eV (DD-r²SCAN and r²SCAN). Each charge's start came from a search of many sites, shapes and spins in r²SCAN and HSE06. HSE06 relaxed those starts. To find two states that a downhill path joins, one charge's structure is then given the other charge and relaxed. Each method relaxed both states at those spins, and followed each along the line through the minima, with closed shells kept unpolarised. Lower electronic states were searched for at both minima's structures, and not at the other points. The points take a looser SCF tolerance than the default, which moved a test's energy by under 0.2 meV. Where the carrier leaves its orbital on the defect, the difference of the two curves is extended as a straight line. Levels have Kumagai and Oba's correction (Phys. Rev. B 89, 195205), and count from that method's own band edges. The ions beyond the cell are added, as a second vibration that a point charge displaces, to the relaxation energies, Huang–Rhys factors, light, barriers and cross-sections. Cross-sections follow Alkauskas, Yan and Van de Walle (Phys. Rev. B 90, 075202), on each method's anharmonic curves. All take HSE06's electron–phonon coupling with the bands within 26 meV of the edge, uncorrected for the cell's charge, and a point charge's Sommerfeld factor at HSE06's harmonic mean mass. That analysis is by our own code. There is no spin–orbit coupling, dispersion term, vibrational entropy or narrowing of the gap by vibrations.", "lab_check": {"result": "This kind missed most of the marks that were set before it was compared with measurements. Only its levels passed. The figures are HSE06's, mostly for Si, Ge and GaN, and no gate oxide or silicon nitride was checked.", "levels": "Passed in HSE06 and DD-r²SCAN, and missed in the other two. 55 of 57 were found, and missed by 0.13 eV on average (10% of the gap), and by up to 0.67. DD-r²SCAN's missed by 0.13, HISS's by 0.18 and r²SCAN's by 0.28. Differences within a host missed by 0.14 eV, which is 90% of their mean size, though those over 0.2 eV had the right sign in 93% of pairs. The only three in oxides (Ga₂O₃ and ZnO) were all about 0.4 eV too shallow (34 to 71% of their depth). HSE06's gaps of GaN and AlN are 8% too narrow, and the other hybrids' 5 to 16% too wide. Oxides' gaps may be further off.", "relaxation_energies": "Missed. 20 were too large by 0.17 eV on average (53% of the measured mean), as an offset and not a factor, and the other hybrids' were larger still. In GaN about 0.07 eV of that comes from how the measured ones are defined. Changes within a host were good to 28%, and those over 0.1 eV had the right sign in 96% of pairs. Ten phonon energies were 37% too low, largely as they leave out the ions beyond the cell.", "light": "Missed. All 16 energies were too low, by 0.45 eV on average (17%; DD-r²SCAN's missed by 12% and HISS's by 11%) and by up to 1.3 in ZnO, though changes over 0.2 eV within a host all had the right sign. Ten widths in GaN were within 11% on average, but their order was unreliable.", "cross_sections": "Missed badly. 30 of 44 got a value. The 16 that release under three times their relaxation energy were off by a median factor of 10, and by up to 10⁵. The other 14 were off by a median factor of about 6,000, and by up to 10¹⁰ or more, nearly all too low, as were all 7 at attractive centres.", "barriers": "Missed. The cross-sections' own had a value for only 11, which missed by 0.02 eV on average, or as much as their size. Of the 16 classical barriers on the curves, 8 were under 0.1 eV, and the rest were 0.12 to 2.3 eV. So a high barrier or a small cross-section here doesn't show that the real capture is slow."}, "known_error": "A random sample, of 69 levels of 25 defects, was repeated in HSE06 in a cell about twice as large, at one k-point. In gaps over 2 eV the levels moved by 0.3% of the gap on average, the relaxation energies by 1.5% of their mean and the barriers by 5% of theirs. In narrower gaps those were 1.3%, 7% and 27%, the last mostly in a few cases. Cross-sections typically moved under twofold, but at worst by over 10⁵ (in Ge). By the later, fuller set of those repeats, about one in nine distances between the minima, and one in seven Huang–Rhys factors, moved by 10% or more. Searching 26 crossings in all coordinates changed their barriers by about 20% of their mean, and lowered 5 by over 0.1 eV. In a small cell, VASP's HSE06 repeated 172 sums of the two relaxation energies to 0.3% of their mean in the wider gaps, and to 0.5% in the narrower. In one more it ended in another electronic state, and was 55% higher. A barrier that rests on an extended curve is rough. Searching 47 defects again, with three times the random moves, found a state that was over 0.1 eV lower at 5 of their 154 stable charges (3%), all in oxides.", "definitions": "Q is the mass-weighted distance along the straight line from the higher charge's minimum (x = 0) to the lower's (x = 1). A charge's relaxation energy is its energy at the other's structure above its own minimum. Its phonon energy is from the cell's curvature along Q about that minimum, and its Huang–Rhys factor counts the phonons in its relaxation. A barrier on the curves is the least classical energy at which the two states meet, with the carrier at its band's edge. Tunnelling or a crossing off the line can make a real activation energy far lower, and a repulsive centre's field adds to it. Marcus's is (released − λ)²/4λ, for the mean relaxation energy λ, where the two are within twofold. A capture is inverted if it releases more than the final charge's relaxation energy. Light's energies are vertical ones, between the level and that band's edge. They're given where they lie in the gap and both charges keep the carrier on the defect, and don't show that it glows. A width is at half height, for a Gaussian. It takes one vibration along the line for all those in the cell, and so is narrower than they would give wherever soft and stiff ones both take part. A cross-section is for direct capture by many phonons alone, into one final structure, and is the coefficient over √(3kT/m), with the density-of-states mass. It leaves out capture through excited or hydrogen-like states, other vibrations, Auger capture and light, so a real one can be far larger. The carrier is taken to be in its band, though many oxides trap holes by themselves. A host's atom between the sites, with an empty site beside it, has sometimes just swung aside by about 1 Å, with its bonds whole. A small v is a vacancy.", "notes_with_values_in_HSE06_unless_they_name_another_method": ["Some of these results are doubtful; see the notes after them."], "band_gap_eV": {"HSE06": 2.54, "DD-r²SCAN": 3.35, "HISS": 3.46, "r²SCAN": 1.26}, "level_above_valence_band_eV": {"HSE06": 1.12, "DD-r²SCAN": 1.47, "HISS": 1.62, "r²SCAN": 0.03}, "distance_between_the_minima_u½Å": {"HSE06": 12.22, "DD-r²SCAN": 12.23, "HISS": 12.52, "r²SCAN": 12.54}, "longest_move_of_an_atom_Å": {"HSE06": 1.14, "DD-r²SCAN": 1.15, "HISS": 1.18, "r²SCAN": 1.18}, "part_of_each_relaxation_energy_from_ions_beyond_the_cell_eV": 0.21, "states": [{"charge": 5, "net_spin_μB": 0, "structure_in_HSE06": "One Zn lies between the sites, with 4 O at 1.91 to 2.16 Å, 4 Zn at 2.55 to 2.71 Å and 1 As at 2.60 Å. One As lies 0.92 Å from a 4-fold site of Zn, with 3 O at 1.74 to 1.80 Å and 1 Zn at 2.60 Å. A 4-fold site of O is empty, 2.51 Å from the Zn and 1.70 Å from the As. Those two atoms are 2.60 Å apart. Of the host's other atoms, these have drawn together: Zn–O from 3.23 to 2.23 Å. Of the host's other atoms, these have drawn apart: Zn–O from 1.98 to 3.07 Å and O–Zn from 1.97 to 2.66 Å.", "relaxation_is_a_rough_one_from_an_extended_curve_in": "r²SCAN", "relaxation_energy_eV": {"HSE06": 2.32, "DD-r²SCAN": 2.38, "HISS": 2.53, "r²SCAN": 1.75}, "phonon_energy_meV": {"HSE06": 37, "DD-r²SCAN": 38, "HISS": 39, "r²SCAN": 35}, "Huang_Rhys_factor": {"HSE06": 60.0, "DD-r²SCAN": 60.0, "HISS": 63.0, "r²SCAN": 48.0}}, {"charge": 4, "net_spin_μB": 1, "structure_in_HSE06": "One Zn lies between the sites, with 2 O at 1.81 to 1.82 Å, 1 As at 2.47 Å and 2 Zn at 2.54 to 2.68 Å. One As lies between the sites, with 2 O at 1.76 to 1.79 Å and 1 Zn at 2.47 Å. A 4-fold site of Zn is empty, 1.18 Å from the Zn and 1.35 Å from the As. A 4-fold site of O is empty, 2.67 Å from the Zn and 1.44 Å from the As. The two empty sites are 1.97 Å apart. Those two atoms are 2.47 Å apart. Of the host's other atoms, these have drawn together: Zn–O from 3.23 to 2.15 Å. Of the host's other atoms, these have drawn apart: Zn–O from 1.98 to 3.16 Å.", "relaxation_is_a_rough_one_from_an_extended_curve_in": "HSE06, DD-r²SCAN, HISS and r²SCAN", "relaxation_energy_eV": {"HSE06": 1.68, "DD-r²SCAN": 1.96, "HISS": 2.15, "r²SCAN": 1.6}, "phonon_energy_meV": {"HSE06": 17, "DD-r²SCAN": 17, "HISS": 18, "r²SCAN": 17}, "Huang_Rhys_factor": {"HSE06": 92.0, "DD-r²SCAN": 110.0, "HISS": 110.0, "r²SCAN": 86.0}}], "electron_capture": {"reaction": "As_O(+5) + e⁻ → As_O(+4)", "centre": "attractive", "energy_released_eV": {"HSE06": 1.43, "DD-r²SCAN": 1.88, "HISS": 1.84, "r²SCAN": 1.23}, "barrier_rests_on_an_extended_curve_in": "HSE06, DD-r²SCAN, HISS and r²SCAN", "barrier_on_the_curves_eV": {"HSE06": 0.03, "DD-r²SCAN": 0.0, "HISS": 0.04, "r²SCAN": 0.08}, "Marcus's_barrier_eV": {"HSE06": 0.04, "DD-r²SCAN": 0.01, "HISS": 0.03, "r²SCAN": 0.03}, "doubts_on_the_cross_section": "The coupling along the line is very weak, as it is where symmetry forbids it, so other vibrations, or a band just past the edge, may carry the capture.", "direct_multiphonon_cross_section_at_300_K_cm²": {"HSE06": 1.3e-14, "DD-r²SCAN": 3.1e-14, "HISS": 9.5e-15, "r²SCAN": 3e-15}, "its_range_among_the_hybrids_in_decades": 0.5, "in_HSE06": {"coupling_eV_per_u½Å": 0.0019, "coupling_taken_at": "As_O(+4)", "Sommerfeld_factor_at_300_K": 44.0, "coefficient_at_300_K_cm³_per_s": 3e-07, "cross_section_cm²": {"150 K": 2.1e-14, "450 K": 9.4e-15}, "its_activation_energy_near_300_K_eV": -0.02}}, "hole_capture": {"reaction": "As_O(+4) + h⁺ → As_O(+5)", "centre": "repulsive", "energy_released_eV": {"HSE06": 1.12, "DD-r²SCAN": 1.47, "HISS": 1.62, "r²SCAN": 0.03}, "barrier_rests_on_an_extended_curve_in": "r²SCAN", "Marcus's_barrier_eV": {"HSE06": 0.1, "DD-r²SCAN": 0.06, "HISS": 0.06, "r²SCAN": 0.4}, "doubts_on_the_cross_section": "A point charge overstates the repulsion of so heavy or weakly screened a carrier.", "direct_multiphonon_cross_section_at_300_K_cm²": {"HSE06": "under 1e-24", "DD-r²SCAN": "under 1e-24", "HISS": "under 1e-24", "r²SCAN": "under 1e-24"}, "in_HSE06": {"coupling_eV_per_u½Å": 0.0035, "coupling_taken_at": "As_O(+4)", "Sommerfeld_factor_at_300_K": 8.9e-10}}, "agreement_between_methods": {"the_level_lies": {"in the gap's lower half": "HSE06, DD-r²SCAN, HISS and r²SCAN"}, "the_lower_barrier_on_the_curves_is": {"the electron's": "HSE06, DD-r²SCAN, HISS and r²SCAN"}, "the_electron's_capture_is": {"not inverted": "HSE06, DD-r²SCAN, HISS and r²SCAN"}, "the_hole's_capture_is": {"not inverted": "HSE06, DD-r²SCAN, HISS and r²SCAN"}, "range_of_λ_among_the_hybrids_as_percent_of_its_mean": 16}, "atoms_in_HSE06": {"orbital_that_takes_the_carrier": "By Löwdin's projections at x = 0.5 and one k-point, which can make like atoms differ, it has 51% on As1 (mostly p), 15% on O2 (mostly p) and 6% on O1 (mostly p), and 1% on the half of the atoms that is furthest from the defect.", "bonds_and_near_distances_that_change_most_Å_from_+5_to_+4": ["O2–As1 1.790 → 3.080", "Zn1–O6 2.066 → 3.349", "Zn1–Zn3 2.710 → 3.462", "O2–Zn4 2.662 → 2.022", "Zn1–O5 2.003 → 2.560", "Zn5–Zn1 2.688 → 3.112"], "columns": "atom | place at x = 0, in Å from the defect's middle | move to x = 1, in Å | moments at x = 0 and 1, in μB | Bader charges likewise", "nearest_atoms": ["As1 | 0.94 0.19 -0.72 | -0.17 0.58 -0.13 | 0.00 0.47 | 1.78 1.19", "Zn1 | -0.34 -1.03 1.18 | 1.09 -0.01 -0.34 | 0.00 0.11 | 1.25 1.14", "O1 | 2.57 0.81 -0.56 | -0.07 0.17 -0.02 | 0.00 0.08 | -1.27 -1.25", "O2 | 1.01 -1.57 -0.41 | -0.04 -0.71 -0.06 | 0.00 0.08 | -1.27 -1.25", "O3 | 0.99 0.00 -2.50 | -0.07 0.03 0.04 | 0.00 0.06 | -1.28 -1.26", "O4 | 0.94 -0.15 2.30 | 0.03 -0.04 0.13 | 0.00 0.04 | -1.29 -1.26", "O5 | -0.58 -2.82 2.05 | 0.03 -0.03 0.05 | 0.00 0.00 | -1.29 -1.30", "O6 | -2.03 -0.17 2.00 | -0.17 0.07 0.12 | 0.00 0.00 | -1.29 -1.29", "Zn2 | -0.60 3.07 0.30 | 0.01 0.03 0.00 | 0.00 0.02 | 1.27 1.25", "Zn3 | -2.75 -0.27 0.22 | 0.16 -0.06 0.08 | 0.00 0.00 | 1.25 1.26", "Zn4 | -0.95 -3.28 0.16 | 0.19 0.14 -0.03 | 0.00 0.00 | 1.27 1.30", "Zn5 | -0.56 0.99 2.94 | -0.09 -0.12 -0.09 | 0.00 0.00 | 1.31 1.32"]}, "curves_in_HSE06": {"columns": "x | Q in u½Å | the cell's energy in eV above its own minimum, of As_O(+5) | of As_O(+4). Brackets mark a point that the curve leaves out, as one charge's electrons are changing their state there or before it, and a dash one that wasn't obtained.", "points": ["-0.26 | -3.18 | 2.666 | (3.149)", "-0.21 | -2.54 | 1.453 | (1.937)", "-0.15 | -1.82 | 0.635 | (1.120)", "-0.10 | -1.25 | 0.263 | (0.750)", "0.00 | 0.00 | 0.000 | (0.486)", "0.10 | 1.22 | 0.152 | (0.632)", "0.20 | 2.44 | 0.481 | (0.914)", "0.30 | 3.66 | 0.859 | 0.965", "0.40 | 4.89 | 1.211 | 0.844", "0.50 | 6.11 | 1.495 | 0.685", "0.60 | 7.33 | 1.697 | 0.509", "0.70 | 8.55 | 1.828 | 0.329", "0.80 | 9.77 | 1.916 | 0.166", "0.90 | 10.99 | 1.998 | 0.046", "1.00 | 12.22 | 2.111 | 0.000", "1.18 | 14.40 | 2.485 | 0.182", "1.32 | 16.12 | 2.994 | 0.618", "1.47 | 17.98 | 3.787 | 1.400", "1.64 | 19.99 | 4.916 | 2.582"]}, "host_crystal": {"primitive_cell_Å": ["3.2354 0.0000 0.0000", "-1.6177 2.8020 0.0000", "0.0000 0.0000 5.2115"], "supercell_matrix": [[2, 4, -1], [1, -3, -1], [-4, -3, -1]], "nearest_image_Å": 12.4, "means_over_directions_in_r²SCAN": {"optical_permittivity": 4.36, "static_permittivity": 9.08, "mean_longitudinal_optical_phonon_meV": 70}, "masses_of_one_band_and_valley_in_HSE06": {"electron": {"density_of_states": 0.25, "harmonic_mean": 0.25}, "hole": {"density_of_states": 1.7, "harmonic_mean": 0.7}}}, "notes_on_the_results": {"notes_with_values_in_HSE06_unless_they_name_another_method": ["This As_O(+5) lies 0.40 eV above the lowest that was found at that charge, and so is metastable. The level between the two charges' lowest states is at 1.52 eV from the valence band's edge.", "In As_O(+5) an atom has taken another's site.", "In As_O(+4), As has left its site.", "As_O(+4) is never the lowest charge (a negative U), by at least 0.54 eV: +5 and +3 are equal at 0.99 eV from the valence band's edge.", "The search for starts, in HSE06 or r²SCAN, met a state well under its own lowest As_O(+4), at this charge or another, in which the host had rearranged further or another defect had formed. That state wasn't taken as a start.", "In HSE06, DD-r²SCAN, HISS and r²SCAN the charge correction of As_O(+5) is large or fits poorly, so the level is less sure.", "In HSE06, DD-r²SCAN, HISS and r²SCAN the charge correction of As_O(+4) is large or fits poorly, so the level is less sure.", "In HSE06, DD-r²SCAN, HISS and r²SCAN an atom moves by over 0.6 Å, so one straight vibration describes the change only roughly."]}, "run_times": ["HSE06 relaxation and search for lower electronic states in our DFT code, 4 runs (140 atoms): 21 to 23 s each on one H100.", "HSE06 in our DFT code: both charges' relaxations, the points of both curves, and the searches for lower electronic states (140 atoms): 216 s on one H100.", "HSE06 relaxation of the perfect supercell, and band edges in the primitive cell, in our DFT code (140 atoms): 13 s on one H200.", "HSE06 electron–phonon couplings with the band edges in our DFT code (140 atoms): 74 s on one H100.", "DD-r²SCAN in our DFT code: both charges' relaxations, the points of both curves, and the searches for lower electronic states (140 atoms): 237 s on one H100.", "DD-r²SCAN relaxation of the perfect supercell, and band edges in the primitive cell, in our DFT code (140 atoms): 17 s on one H200.", "HISS in our DFT code: both charges' relaxations, the points of both curves, and the searches for lower electronic states (140 atoms): 264 s on one H100.", "HISS relaxation of the perfect supercell, and band edges in the primitive cell, in our DFT code (140 atoms): 26 s on one H200.", "r²SCAN in our DFT code: both charges' relaxations, the points of both curves, and the searches for lower electronic states (140 atoms): 877 s on 32 vCPUs (AMD EPYC 9755).", "r²SCAN relaxation of the perfect supercell, and band edges in the primitive cell, in our DFT code (140 atoms): 12 s on 32 vCPUs (AMD EPYC)."]}